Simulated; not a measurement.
{"formula": "Mo2Fe5AlB2", "space_group": "P4/mbm", "property": "relaxed structure and formation energy", "method": {"name": "r²SCAN", "program": "dft", "known_error": "On magnetic metals in our tests, it missed measured formation enthalpies by 0.08 eV per atom and volumes by 2% on average. Its competing phases and elements may have used any of our builds. Put on one zero, their energies agreed within 0.13 meV per atom in nine of ten, but about one magnetic run in fifty ended in another state."}, "notes": ["A learned potential took the relaxation's first steps, and DFT finished it. No distortion of lower symmetry was looked for, except any that an order of spins or orbitals brings, so the crystal may be unstable against one.", "The hull is built from a list of measured and predicted phases of these elements, in the same method. Most of those were relaxed by a learned potential and then loosely by DFT, which in a few left the potential's cell as it was.", "In our tests the cohesive energies of 22 transition metals missed by 0.4 eV per atom on average, and a compound carries its elements' errors in proportion.", "The states at the Fermi level are averaged over about 0.1 eV.", "A label such as Fe1 counts that element's sites, in the structure's order.", "Our list of phases has no other structure of this formula, so none was compared.", "r²SCAN puts the magnetic metals Cr, Fe and Co too low in energy beside many of their compounds, so one that has been made can seem unstable, most of all where that element is among its competing phases. In our tests, the formation energies of CoSb, Co₂P, Zr₂Co, HfCo₂, FeGe, FeSi and Cr₃Si lay about 0.1 to 0.2 eV per atom above measured ones, but those of Pt's alloys with Cr or Fe (CrPt₃, FePt, FePt₃ and Fe₃Pt) lay about as far below.", "r²SCAN can give a metal moments that are too large, or that the real one lacks, and can choose the wrong order."], "caution": "Some of these results are doubtful; see the notes after them.", "structure": {"cell": {"a": 8.676, "c": 2.811}, "sites": [["Mo", "4g", 0.1782, 0.6782, 0], ["Fe", "2c", 0, 0.5, 0.5], ["Fe", "8j", 0.0661, 0.2189, 0.5], ["Al", "2a", 0, 0, 0], ["B", "4g", 0.3777, 0.8777, 0]], "relaxed_in": "r²SCAN", "before_relaxation": {"source": "a calculated one from the Alexandria database", "space_group": "P4/mbm", "cell": {"a": 8.709, "c": 2.788}, "sites": [["Mo", "4g", 0.1785, 0.6785, 0], ["Fe", "2c", 0, 0.5, 0.5], ["Fe", "8j", 0.066, 0.2197, 0.5], ["Al", "2a", 0, 0, 0], ["B", "4g", 0.3778, 0.8778, 0]]}}, "values": {"formation_energy_eV_per_atom": -0.115, "energy_above_hull_meV_per_atom": 190, "cohesive_energy_eV_per_atom": 5.17, "band_gap_eV": 0.0, "states_at_fermi_level_per_eV_per_atom": 0.41, "unenhanced_sommerfeld_coefficient_mJ_per_K2_per_mol_of_atoms": 0.96, "density_g_per_cm3": 8.16, "volume_Å3_per_atom": 10.58, "magnetic_order": "antiferromagnetic", "kind_of_order_is_decided_in_this_method": true, "net_moment_μB_per_formula_unit": 0.0, "dimensions_of_bonding": 3, "is_polar": false, "nearest_neighbours_Å": {"Fe–B": 2.03, "Fe–Al": 2.43, "Mo–B": 2.45}, "neighbours": {"Mo": "3 B (1 at 2.45 and 2 at 2.65 Å), 10 Fe (2 at 2.60, 4 at 2.65 and 4 at 2.70 Å) and 2 Mo at 2.81 Å", "Fe1": "4 B at 2.06 Å, 6 Fe (4 at 2.51 and 2 at 2.81 Å) and 4 Mo at 2.60 Å", "Fe2": "2 B at 2.03 Å (88° apart), 2 Al at 2.43 Å, 6 Fe (1 at 2.51, 1 at 2.64 and 4 at 2.81 Å) and 4 Mo (2 at 2.65 and 2 at 2.70 Å)", "Al": "8 Fe at 2.43 Å and 2 Al at 2.81 Å", "B": "6 Fe (4 at 2.03 and 2 at 2.06 Å) and 3 Mo (1 at 2.45 and 2 at 2.65 Å)"}, "shortest_distances_of_other_pairs_Å": {"Mo–Al": 3.19}, "lowest_mixture_of_other_formulas": [{"formula": "Mo2FeB2", "space_group": "P4/mbm", "share_of_atoms": 0.5, "formation_energy_eV_per_atom": -0.451, "structure_is_from": "the Materials Project"}, {"formula": "Fe5Al", "space_group": "C2/m", "share_of_atoms": 0.3, "formation_energy_eV_per_atom": -0.138, "structure_is_by_analogy": true}, {"formula": "Fe3Al", "space_group": "R-3m", "share_of_atoms": 0.2, "formation_energy_eV_per_atom": -0.188, "structure_is_from": "our own calculations"}], "energy_above_that_mixture_meV_per_atom": 190}, "notes_on_the_results": {"notes": ["The formation energy is relative to bcc Mo, ferromagnetic bcc Fe, fcc Al and α-rhombohedral B.", "Against the structure on which the magnetic orders were first compared, the lowest one's relaxation strains the crystal by up to 1.4%."]}, "run_times": {"relaxation_and_ground_state": ["The learned potential PET-OMat, first guess at the structure, which DFT may not use (20 atoms): 11 s on 4 vCPUs (AMD EPYC).", "r²SCAN single point, 4 runs: from 13 s (20 atoms, 224 k-points, light settings) to 33 s (40 atoms, 24 k-points, spin-polarised) on 4 vCPUs (AMD EPYC), summing to 91 s.", "r²SCAN single point, 91 runs: from 11 s (20 atoms, 450 k-points) to 84 s (40 atoms, 128 k-points, spin-polarised, light settings) on 16 vCPUs, summing to 56 min.", "r²SCAN relaxation, 7 runs: from 10 s (20 atoms, 162 k-points, 5 steps) to 1.7 min (40 atoms, 90 k-points, spin-polarised, 8 steps) on 16 vCPUs (AMD EPYC), summing to 5.5 min.", "r²SCAN single point with band energies (40 atoms, 250 k-points, bands at 77 k-points, spin-polarised): 2.1 min on 16 vCPUs (AMD EPYC).", "Together these used 17 vCPU-hours."]}}